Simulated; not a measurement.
{"formula": "CaY2Si6", "space_group": "P6/mmm", "property": "orbital make-up of the electronic states", "method": {"name": "r²SCAN, with Löwdin's projections of the states", "program": "our DFT code", "known_error": "In our tests on 61 crystals, our DFT code and VASP agreed within 0.05 eV on a centre and 1 point on a share nine times in ten, but another choice of orbitals often changes a share by 10 to 60% of itself, and typically moves a centre by 0.1 eV, or by 0.3 for an early metal's d and 0.7 for a metal's p."}, "notes": ["Our DFT code projects the states on free atoms' orbitals, made orthogonal by Löwdin's method, and our own script averages over energy, so counts and shares are approximate.", "A shell's centre is the mean energy of the middle 80% of its filled states, over all its element's atoms, and its marks are the means around their 10% and 90% points. Its count includes its share of the bonds, so a formally empty shell has one too.", "Energies are from the Fermi level, and states are counted down to −17 eV. A shell may have gaps between its marks, so its centre is a mean and needn't be a level. Weight in a distant band can pull a mark far out, and the centre too.", "Densities of states are of both spins, and are converged to about 5%, except beside narrow peaks and in dips. Those at the Fermi level are averaged over about 0.1 eV, so beside a steep edge they take in its tail.", "The rest of the states lies in shells that aren't named, such as most elements' outer s, or in no orbital, as between the atoms. Most metals' empty p shells aren't projected on, so their neighbours' counts and shares take in part of that weight.", "The empty d shell of Ca is projected on for the shares, and not for the counts.", "The d shells of Ca and Y are wide enough to take in part of the neighbours' states, so their weight in the filled states and at the Fermi level can be too high."], "values": {"filled_shells": {"Y 4d": {"electrons_per_atom": 2.3, "centre_eV": -2.9, "lower_mark_eV": -8.8, "upper_mark_eV": -0.5}, "Si 3p": {"electrons_per_atom": 3.0, "centre_eV": -4.32, "lower_mark_eV": -8.8, "upper_mark_eV": -1.3}}, "states_at_the_fermi_level_per_eV_per_atom": 0.49, "mean_states_per_eV_per_atom_in_ranges_from_the_fermi_level": {"−1.5 to 0 eV": 0.36, "−0.3 to 0 eV": 0.42, "0 to 0.3 eV": 0.57, "0 to 1.5 eV": 0.46}, "shares_at_the_fermi_level_percent": {"Si 3p": 43, "Y 4d": 24, "Ca 3d": 6, "the rest": 27}, "states_at_the_fermi_level_per_eV_per_atom_of_its_element": {"Ca 3d": 0.27, "Y 4d": 0.53, "Si 3p": 0.32}}, "structure": {"cell": {"a": 7.052, "c": 4.056}, "sites": [["Ca", "1a", 0, 0, 0], ["Y", "2c", "1/3", "2/3", 0], ["Si", "6k", 0.335, 0, 0.5]], "relaxed_in": "r²SCAN", "starting_structure": "a calculated one from the Alexandria database"}, "ground_state": {"method": "r²SCAN", "program": "our DFT code", "energy_above_hull_meV_per_atom": 93, "magnetic_order": "none"}, "notes_on_the_results": {"notes": ["Within 1.5 eV of the Fermi level the density of states, per eV and atom and averaged over about 0.1 eV, is highest (0.61) at +0.15 eV. Within 1.5 eV of the Fermi level it is lowest (0.28) at the lower end of that range."]}, "run_times": {"this_property": ["Our DFT code, r²SCAN single point with density of states, 2 runs (9 atoms, 324 k-points, 1,936-point k-mesh for the density of states): 12 to 14 s each on 16 vCPUs (Intel Xeon).", "Of these, the runs added for the analysis of the shells (methods run: r²SCAN) used 3.2 vCPU-minutes.", "Of these, the runs added for the analysis of the Fermi level (methods run: r²SCAN) used 3.7 vCPU-minutes.", "A calculation may also rest on runs that weren't added for it."]}}